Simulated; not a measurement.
{"material": "amorphous Hf₅₇Si₃₅Sr₈ oxide", "nominal_atomic_percent": {"Hf": 19.52, "O": 65.75, "Si": 11.99, "Sr": 2.74}, "how_its_cells_were_made": "The learned potential PET-MAD-S 1.6 cooled 6 melts of about 100 atoms (starting temperature 4200 to 4500 K) at 93 to 98 K/ps, with its pressure corrected to DFT's, to 45% of their starting temperature, and then to 300 K in a few ps. VASP, in r²SCAN+rVV10 without spin, then relaxed each glass's atoms and volume at 0 K. Springs kept the hot anions from pairing. So fast a quench leaves more disorder than a real glass has, and the composition may really crystallise or unmix.", "cell": "Number 4 of 6. One cell's values scatter about the glass's.", "atoms_in_the_cell": {"Hf": 19, "O": 65, "Si": 12, "Sr": 3}, "structure": {"method": "A learned potential's quench, last relaxed in r²SCAN+rVV10 by our DFT code.", "cubic_cell_side_angstrom": 10.806, "positions_angstrom": {"Hf": [[2.06, 3.2, 4.09], [10.16, 4.17, 0.46], [2.1, 2.16, 10.57], [0.87, 10.43, 3.73], [8.72, 6.59, 5.95], [5.19, 2.5, 5.42], [10.29, 3.02, 7.92], [3.11, 8.43, 2.33], [3.3, 7.13, 10.04], [7.29, 2.55, 10.42], [5.17, 10.38, 0.39], [6.45, 9.76, 5.12], [4.64, 2.66, 1.71], [2.86, 3.78, 7.26], [5.27, 6.01, 7.37], [6.08, 9.09, 8.2], [0.78, 6.33, 8.43], [8.24, 6.17, 9.24], [2.34, 5.08, 1.26]], "O": [[8.41, 4.22, 10.14], [10.4, 0.68, 2.51], [0.22, 3.06, 9.71], [0.74, 0.72, 0.1], [6.13, 3.98, 0.84], [8.68, 8.03, 10.08], [3.57, 5.43, 8.33], [1.61, 7.0, 6.47], [10.16, 5.91, 10.06], [9.32, 10.19, 0.52], [5.18, 9.22, 6.48], [4.99, 1.2, 6.98], [8.38, 8.12, 2.6], [4.4, 10.16, 2.34], [9.07, 4.19, 2.3], [3.89, 8.77, 0.32], [4.29, 5.94, 0.74], [3.18, 1.55, 3.12], [4.83, 4.11, 6.6], [0.23, 5.61, 1.95], [0.93, 4.47, 7.61], [3.12, 2.47, 5.64], [2.44, 4.82, 5.37], [7.1, 7.36, 7.71], [7.39, 10.51, 6.99], [8.09, 10.48, 3.94], [7.08, 5.47, 5.74], [4.67, 7.74, 8.62], [6.3, 1.39, 1.09], [2.87, 9.99, 4.33], [5.75, 2.15, 9.33], [1.06, 1.94, 7.27], [9.65, 1.16, 6.6], [1.76, 7.96, 9.05], [0.24, 3.95, 4.03], [5.25, 0.47, 4.5], [6.5, 6.39, 2.06], [9.61, 6.08, 4.27], [9.14, 2.02, 0.65], [3.2, 2.19, 8.69], [1.83, 5.51, 10.11], [1.1, 3.31, 1.23], [5.98, 8.42, 3.71], [1.55, 9.52, 2.1], [2.18, 7.15, 1.13], [6.41, 8.96, 1.15], [5.64, 2.84, 3.49], [3.7, 1.11, 0.51], [7.16, 2.76, 5.91], [8.22, 8.4, 5.26], [0.77, 1.51, 4.68], [3.28, 4.14, 2.82], [6.91, 4.7, 8.09], [2.6, 7.13, 3.86], [4.59, 10.56, 9.07], [9.34, 10.23, 8.68], [9.11, 4.29, 6.81], [0.78, 10.21, 6.01], [4.16, 6.77, 5.92], [9.71, 6.73, 7.67], [3.44, 3.57, 0.34], [6.52, 6.25, 10.24], [7.03, 10.15, 9.79], [8.43, 1.88, 8.61], [10.42, 8.94, 3.85]], "Si": [[2.66, 6.45, 5.34], [5.88, 5.61, 0.76], [4.63, 1.33, 8.52], [7.48, 4.14, 6.66], [8.59, 0.51, 7.71], [10.17, 0.75, 0.92], [6.75, 7.97, 2.34], [10.16, 4.99, 3.22], [8.57, 9.62, 10.01], [3.91, 0.19, 3.61], [0.45, 0.94, 6.17], [8.85, 9.04, 3.87]], "Sr": [[10.64, 7.92, 1.06], [2.76, 9.12, 7.01], [8.04, 2.08, 3.16]]}}, "density": {"method": "The volume that VASP's r²SCAN+rVV10 gave after the learned potential's quench.", "known_error": "It was 4% from the measured density (root mean square) in 45 oxide glasses and dense films.", "g_per_cm3": 6.62}, "thermal_conductivity": {"method": "Calculated by the harmonic theory of Allen and Feldman, in r²SCAN+rVV10 without spin, by our plane-wave PAW DFT code. That relaxed the cell's atoms again at its volume, to 0.003 eV/Å, and found its force constants by perturbation theory, at 500 eV and Γ. They were interpolated to 4×4×4 wavevectors, with the long-ranged forces of the Born charges. A mode's diffusivity sums its couplings to the others by the heat flux, and we gave that sum's delta function a Gaussian's standard deviation of 1.3 meV, which is four spacings of the lower half of the modes. The modes have Bose–Einstein statistics, and the structure is frozen at every temperature. Anharmonicity, the long free paths of sound waves, any electrons' heat and a film's interfaces are left out.", "known_error": "It usually reads low, and it failed its check on films. For about 55 bulk oxide glasses at room temperature, it gave a median 0.8 of the measured value, and 0.65 to 1.1 for eight in ten. About a quarter of those were measured as diffusivities, which we multiplied by our own heat capacities. For 19 oxide and nitride films the median was 0.8 too, but that range was 0.5 to 1.6, and it predicted the changes between one laboratory's films no better than assuming none. In–Zn and In–Ga–Zn oxides read 0.45 to 0.75, and no oxide of Hf or Zr could be checked. Other temperatures are nearly unchecked, and the cold values can be much lower still, as Si₃N₄'s was at 100 K.", "at_300_k_w_per_m_k": 0.656, "along_x_y_and_z_at_300_k_w_per_m_k": [0.69, 0.631, 0.647], "by_temperature_w_per_m_k": {"100 K": 0.344, "150 K": 0.46, "200 K": 0.546, "250 K": 0.609, "300 K": 0.656, "400 K": 0.718, "500 K": 0.755, "600 K": 0.778}}, "dielectric_response": {"method": "Perturbation theory in r²SCAN+rVV10 by our DFT code, on a shifted 2×2×2 mesh, with the ions' part from the harmonic modes at Γ. One soft mode can dominate that part in a cell.", "known_error": "These weren't themselves checked against measurements. In 356 oxide cells both constants were a median 2% above those of a method in VASP, whose static constant erred by about 25% against measured oxides. That one was 1.6 to 1.8 times too high for five of nine films with much La or Zr, and only 0.4 to 0.6 of the four highest measured constants, those of Nb₂O₅, SrTa₂O₆, LaLuO₃ and a bismuth borate.", "electronic_dielectric_constant": 3.51, "static_dielectric_constant": 12.7, "mean_born_charges_e": {"Hf": 4.77, "O": -2.15, "Si": 3.42, "Sr": 2.62}}, "run_times": ["r²SCAN+rVV10 relaxation, perturbation theory with a field and Allen–Feldman sums in our DFT code (99 atoms): 666 s on 16 vCPUs (AMD EPYC)."]}